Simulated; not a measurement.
{"formula": "Y11Mg9Co4", "space_group": "Cmmm", "property": "relaxed structure and formation energy", "method": {"name": "r²SCAN", "program": "dft", "known_error": "On magnetic metals in our tests, it missed measured formation enthalpies by 0.08 eV per atom and volumes by 2% on average. Its competing phases and elements may have used any of our builds. Put on one zero, their energies agreed within 0.13 meV per atom in nine of ten, but about one magnetic run in fifty ended in another state."}, "notes": ["A learned potential took the relaxation's first steps, and DFT finished it. No distortion of lower symmetry was looked for, except any that an order of spins or orbitals brings, so the crystal may be unstable against one.", "The hull is built from a list of measured and predicted phases of these elements, in the same method. Most of those were relaxed by a learned potential and then loosely by DFT, which in a few left the potential's cell as it was.", "In our tests the cohesive energies of 22 transition metals missed by 0.4 eV per atom on average, and a compound carries its elements' errors in proportion.", "The states at the Fermi level are averaged over about 0.1 eV.", "A label such as Y1 counts that element's sites, in the structure's order.", "The formation energy is relative to hcp Y (ferromagnetic in r²SCAN, unlike the real metal; the moments lower that metal by about 40 meV per Y atom), hcp Mg and ferromagnetic fcc Co (lower in r²SCAN than its usual form).", "Our list of phases has no other structure of this formula, so none was compared.", "r²SCAN puts the magnetic metals Cr, Fe and Co too low in energy beside many of their compounds, so one that has been made can seem unstable, most of all where that element is among its competing phases. In our tests, the formation energies of CoSb, Co₂P, Zr₂Co, HfCo₂, FeGe, FeSi and Cr₃Si lay about 0.1 to 0.2 eV per atom above measured ones, but those of Pt's alloys with Cr or Fe (CrPt₃, FePt, FePt₃ and Fe₃Pt) lay about as far below.", "r²SCAN can give a metal moments that are too large, or that the real one lacks, and can choose the wrong order."], "caution": "Some of these results are doubtful; see the notes after them.", "values": {"formation_energy_eV_per_atom": -0.099, "energy_above_hull_meV_per_atom": 19, "cohesive_energy_eV_per_atom": 3.42, "band_gap_eV": 0.0, "states_at_fermi_level_per_eV_per_atom": 0.66, "unenhanced_sommerfeld_coefficient_mJ_per_K2_per_mol_of_atoms": 1.54, "density_g_per_cm3": 3.99, "volume_Å3_per_atom": 24.81, "magnetic_order": "antiferromagnetic", "kind_of_order_is_decided_in_this_method": false, "net_moment_μB_per_formula_unit": 0.0, "dimensions_of_bonding": 3, "is_polar": false, "nearest_neighbours_Å": {"Mg–Co": 2.85, "Y–Co": 2.86, "Y–Mg": 3.18}, "neighbours": {"Y1": "8 Mg at 3.22 Å and 4 Y (2 at 3.50 and 2 at 3.68 Å) [cuboctahedron]", "Y2 and Y4": "4 Co at 2.88 to 2.89 Å, 6 Mg at 3.37 to 3.52 Å and 4 Y at 3.60 to 3.68 Å", "Y3": "8 Mg (4 at 3.25 and 4 at 3.37 Å) and 5 Y (1 at 3.50, 2 at 3.68 and 2 at 3.78 Å)", "Y5": "2 Co at 2.86 Å (80° apart), 6 Mg (2 at 3.18, 2 at 3.23 and 2 at 3.50 Å) and 6 Y at 3.60 to 3.87 Å", "Mg1": "4 Co at 2.85 Å, 8 Y (4 at 3.43 and 4 at 3.52 Å) and 2 Mg at 3.68 Å", "Mg2": "8 Y at 3.23 to 3.50 Å, 3 Mg (1 at 3.24 and 2 at 3.68 Å) and 1 Co at 3.40 Å", "Mg3": "8 Y (2 at 3.18, 2 at 3.22 and 4 at 3.37 Å), 3 Mg (1 at 3.21 and 2 at 3.68 Å) and 1 Co at 3.25 Å", "Co": "3 Mg (1 at 2.85, 1 at 3.25 and 1 at 3.40 Å) and 6 Y (2 at 2.86, 2 at 2.88 and 2 at 2.89 Å)"}, "shortest_distances_of_other_pairs_Å": {"Co–Co": 3.68}, "lowest_mixture_of_other_formulas": [{"formula": "YMg", "space_group": "Pm-3m", "share_of_atoms": 0.75, "formation_energy_eV_per_atom": -0.112, "structure_is_from": "the Materials Project"}, {"formula": "Y3Co8", "space_group": "Im-3m", "share_of_atoms": 0.183, "formation_energy_eV_per_atom": -0.14, "structure_is_by_analogy": true}, {"formula": "YCo", "space_group": "R-3m", "share_of_atoms": 0.067, "formation_energy_eV_per_atom": -0.116, "structure_is_from": "the Materials Project"}], "energy_above_that_mixture_meV_per_atom": 19}, "structure": {"cell": {"a": 14.651, "b": 22.103, "c": 3.678}, "sites": [["Y", "2a", 0, 0, 0], ["Y", "4g", 0.3023, 0, 0], ["Y", "4i", 0, 0.1582, 0], ["Y", "4i", 0, 0.3644, 0], ["Y", "8p", 0.2422, 0.3374, 0], ["Mg", "2c", 0.5, 0, 0.5], ["Mg", "8q", 0.1104, 0.255, 0.5], ["Mg", "8q", 0.1436, 0.0727, 0.5], ["Co", "8q", 0.1363, 0.4077, 0.5]], "relaxed_in": "r²SCAN", "before_relaxation": {"source": "a calculated one from the Alexandria database", "space_group": "Cmmm", "cell": {"a": 14.452, "b": 21.997, "c": 3.667}, "sites": [["Y", "2a", 0, 0, 0], ["Y", "4g", 0.3103, 0, 0], ["Y", "4i", 0, 0.1573, 0], ["Y", "4i", 0, 0.3718, 0], ["Y", "8p", 0.2442, 0.3369, 0], ["Mg", "2c", 0.5, 0, 0.5], ["Mg", "8q", 0.1075, 0.2586, 0.5], ["Mg", "8q", 0.1474, 0.0713, 0.5], ["Co", "8q", 0.1435, 0.4033, 0.5]]}}, "notes_on_the_results": {"notes": ["The relaxed crystal is itself among the listed phases, one from Alexandria.", "The magnetic order is undecided, since the lowest states are too close to rank with confidence."]}, "run_times": {"relaxation_and_ground_state": ["The learned potential PET-OMat, first guess at the structure, which DFT may not use (24 atoms): 13 s on 4 vCPUs (AMD EPYC).", "r²SCAN single point (24 atoms, 24 k-points, spin-polarised): 54 s on 4 vCPUs (Intel Xeon).", "r²SCAN single point, 23 runs: from 10 s (24 atoms, 99 k-points, light settings) to 3.8 min (48 atoms, 54 k-points, spin-polarised, light settings) on 16 vCPUs, summing to 26 min.", "r²SCAN relaxation (24 atoms, 90 k-points, spin-polarised, 6 steps): 85 s on 16 vCPUs (Intel Xeon).", "r²SCAN single point with band energies (48 atoms, 84 k-points, bands at 80 k-points, spin-polarised): 3.2 min on 16 vCPUs (AMD EPYC).", "Together these used 8.3 vCPU-hours."]}}